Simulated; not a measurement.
{"material": "amorphous Zr₀.₈Tm₀.₂O₁.₉ on GaN", "family": "amorphous insulators on GaN and silicon carbide", "design": {"channel": "GaN", "host": "Zr", "guest": "Tm", "share": 0.2, "nitrogen": 0}, "what": "one periodic stack of amorphous Zr₀.₈Tm₀.₂O₁.₉ and GaN(0001), with two interfaces", "formula": "Ga120Tm8Zr32H18N120O85", "method": "Quenched from the melt with the learned potential PET-MAD, and partly relaxed in r²SCAN (our DFT code) with the channel's inner planes held. The barriers use this stack's line-up, HSE06 edges for the channel, and dielectric-dependent PBE0 edges for the vibrating glass. The channel is two mirrored halves, whose backs are capped with hydrogen and face each other across a gap.", "check_against_measurements": {"summary": "Barriers for holes were compared with 18 photoemission values from three groups, mostly of simple oxides on GaN. A change of insulator within one group's values was 0.63 eV off, against 1.03 eV for predicting no change, but among the metal oxides alone it was hardly better than predicting no change. Barriers for electrons failed the same check (1.6 eV off, no better than no change), and oxynitrides, the interface's own dipole and the other properties are unchecked.", "properties": {"barrier for holes": {"bar": "missed, with an error in a change of 0.63 eV, where 0.5 was allowed and predicting no change gives 1.03", "least_change_taken_as_resolved": "0.65 eV"}}, "failed": {"barrier for electrons": "an error in a change of 1.63 eV, against a bar of 0.50 and 1.60 for predicting no change"}}, "known_limit": "Against 12 measured cases on GaN and SiC, ten of this method's conduction edges were within about 0.8 eV, as often high as low. MgO's was about 3 eV too low, and that of an oxide of Al and Ti 1.5 eV too high. So a change in the barrier for electrons between insulators was no better than predicting none. Where our DFT code holds a lanthanide's 4f shell in the core, it uses pslibrary's PAW files with an added f projector. That projector was set by agreement with VASP, so a repeat in VASP isn't wholly independent.", "caveats": ["The learned potential treated Tm as Lu. DFT has Tm with its 4f shell in the core, so the edges leave out any 4f levels.", "By our own rule, a cell is partly crystallised if its cations' strongest Bragg peak is over half a perfect crystal's. Glassy ones have 0.15 to 0.4 of it, and some lie between.", "The hybrid's gaps of these glasses can miss those of real films by about 2 eV either way. Silica's is 9.9 eV against a measured 8.9 (Afanas'ev and Stesmans, 2000), and MgO's barriers on GaN are 2.3 eV for holes and 0.1 for electrons, against a measured 1.2 and 2.8 (Supardan and colleagues, 2019)."], "against_photoemission": "This very pair wasn't compared. In the check's ZrO₂ on GaN, the insulator's conduction edge over the channel's valence edge is 0.32 eV below one group's measured value, and the barrier for holes is 0.75 eV above one group's measured value. This design may miss by another amount.", "quench_ps": 13.8, "partly_crystallised": false, "strongest_bragg_peak_of_the_cations": 0.436, "barriers_ev": {"electrons": 1.941, "holes": 0.508}, "r2scan_gap_at_one_k_point_ev": 2.258, "largest_force_left_ev_angstrom": 0.077, "structure_from_learned_potential": {"lattice_angstrom": [[9.567, 5.524, 0.0], [-9.567, 5.524, 0.0], [0.0, 0.0, 46.613]], "sites_fractional": [["Ga", 0.9976, 0.5005, 0.6028], ["Ga", 0.1652, 0.8343, 0.5949], ["Ga", 0.9912, 0.0026, 0.6057], ["Ga", 0.1616, 0.3297, 0.6026], ["Ga", 0.3294, 0.6663, 0.6002], ["Ga", 0.3281, 0.166, 0.6053], ["Ga", 0.4991, 0.5001, 0.5948], ["Ga", 0.6599, 0.8331, 0.6], ["Ga", 0.5007, 0.0006, 0.6017], ["Ga", 0.6662, 0.3328, 0.6034], ["Ga", 0.8341, 0.6677, 0.6003], ["Ga", 0.8285, 0.1688, 0.602], ["N", 0.1621, 0.6659, 0.5869], ["N", 0.3334, 0.0021, 0.5888], ["N", 0.1611, 0.1622, 0.5893], ["N", 0.3299, 0.4974, 0.5882], ["N", 0.4942, 0.8326, 0.5867], ["N", 0.498, 0.3315, 0.5891], ["N", 0.6664, 0.6671, 0.5869], ["N", 0.8282, 0.0007, 0.5882], ["N", 0.663, 0.1682, 0.5876], ["N", 0.8309, 0.4993, 0.5882], ["N", 0.9994, 0.8396, 0.5886], ["N", 0.998, 0.3354, 0.5883], ["Ga", 0.1655, 0.6649, 0.5451], ["Ga", 0.3354, 0.0023, 0.546], ["Ga", 0.1656, 0.1653, 0.5474], ["Ga", 0.3311, 0.4989, 0.5454], ["Ga", 0.4996, 0.8338, 0.5455], ["Ga", 0.5001, 0.331, 0.5462], ["Ga", 0.6677, 0.6679, 0.5449], ["Ga", 0.8337, 0.0011, 0.5465], ["Ga", 0.667, 0.1671, 0.5462], ["Ga", 0.833, 0.4989, 0.5464], ["Ga", 0.9989, 0.8354, 0.5458], ["Ga", 0.9994, 0.3334, 0.5466], ["N", 0.0, 0.5, 0.5325], ["N", 0.1667, 0.8333, 0.5325], ["N", 0.0, 0.0, 0.5325], ["N", 0.1667, 0.3333, 0.5325], ["N", 0.3333, 0.6667, 0.5325], ["N", 0.3333, 0.1667, 0.5325], ["N", 0.5, 0.5, 0.5325], ["N", 0.6667, 0.8333, 0.5325], ["N", 0.5, 0.0, 0.5325], ["N", 0.6667, 0.3333, 0.5325], ["N", 0.8333, 0.6667, 0.5325], ["N", 0.8333, 0.1667, 0.5325], ["Ga", 0.0, 0.5, 0.4905], ["Ga", 0.1667, 0.8333, 0.4905], ["Ga", 0.0, 0.0, 0.4905], ["Ga", 0.1667, 0.3333, 0.4905], ["Ga", 0.3333, 0.6667, 0.4905], ["Ga", 0.3333, 0.1667, 0.4905], ["Ga", 0.5, 0.5, 0.4905], ["Ga", 0.6667, 0.8333, 0.4905], ["Ga", 0.5, 0.0, 0.4905], ["Ga", 0.6667, 0.3333, 0.4905], ["Ga", 0.8333, 0.6667, 0.4905], ["Ga", 0.8333, 0.1667, 0.4905], ["N", 0.1667, 0.6667, 0.4768], ["N", 0.3333, 1.0, 0.4768], ["N", 0.1667, 0.1667, 0.4768], ["N", 0.3333, 0.5, 0.4768], ["N", 0.5, 0.8333, 0.4768], ["N", 0.5, 0.3333, 0.4768], ["N", 0.6667, 0.6667, 0.4768], ["N", 0.8333, 1.0, 0.4768], ["N", 0.6667, 0.1667, 0.4768], ["N", 0.8333, 0.5, 0.4768], ["N", 0.0, 0.8333, 0.4768], ["N", 1.0, 0.3333, 0.4768], ["Ga", 0.1667, 0.6667, 0.4348], ["Ga", 0.3333, 1.0, 0.4348], ["Ga", 0.1667, 0.1667, 0.4348], ["Ga", 0.3333, 0.5, 0.4348], ["Ga", 0.5, 0.8333, 0.4348], ["Ga", 0.5, 0.3333, 0.4348], ["Ga", 0.6667, 0.6667, 0.4348], ["Ga", 0.8333, 1.0, 0.4348], ["Ga", 0.6667, 0.1667, 0.4348], ["Ga", 0.8333, 0.5, 0.4348], ["Ga", 0.0, 0.8333, 0.4348], ["Ga", 1.0, 0.3333, 0.4348], ["N", 0.0, 0.5, 0.421], ["N", 0.1667, 0.8333, 0.421], ["N", 0.0, 0.0, 0.421], ["N", 0.1667, 0.3333, 0.421], ["N", 0.3333, 0.6667, 0.421], ["N", 0.3333, 0.1667, 0.421], ["N", 0.5, 0.5, 0.421], ["N", 0.6667, 0.8333, 0.421], ["N", 0.5, 0.0, 0.421], ["N", 0.6667, 0.3333, 0.421], ["N", 0.8333, 0.6667, 0.421], ["N", 0.8333, 0.1667, 0.421], ["Ga", 0.0, 0.5, 0.3791], ["Ga", 0.1667, 0.8333, 0.3791], ["Ga", 0.0, 0.0, 0.3791], ["Ga", 0.1667, 0.3333, 0.3791], ["Ga", 0.3333, 0.6667, 0.3791], ["Ga", 0.3333, 0.1667, 0.3791], ["Ga", 0.5, 0.5, 0.3791], ["Ga", 0.6667, 0.8333, 0.3791], ["Ga", 0.5, 0.0, 0.3791], ["Ga", 0.6667, 0.3333, 0.3791], ["Ga", 0.8333, 0.6667, 0.3791], ["Ga", 0.8333, 0.1667, 0.3791], ["N", 0.1667, 0.6667, 0.3653], ["N", 0.3333, 1.0, 0.3653], ["N", 0.1667, 0.1667, 0.3653], ["N", 0.3333, 0.5, 0.3653], ["N", 0.5, 0.8333, 0.3653], ["N", 0.5, 0.3333, 0.3653], ["N", 0.6667, 0.6667, 0.3653], ["N", 0.8333, 1.0, 0.3653], ["N", 0.6667, 0.1667, 0.3653], ["N", 0.8333, 0.5, 0.3653], ["N", 0.0, 0.8333, 0.3653], ["N", 1.0, 0.3333, 0.3653], ["H", 0.3333, 1.0, 0.3434], ["H", 0.1667, 0.1667, 0.3434], ["H", 0.3333, 0.5, 0.3434], ["H", 0.5, 0.8333, 0.3434], ["H", 0.6667, 0.6667, 0.3434], ["H", 0.6667, 0.1667, 0.3434], ["H", 0.8333, 0.5, 0.3434], ["H", 0.0, 0.8333, 0.3434], ["H", 1.0, 0.3333, 0.3434], ["Ga", 0.0001, 0.4974, 1.0], ["Ga", 0.1681, 0.832, 0.0006], ["Ga", 0.0004, 0.9953, 0.9996], ["Ga", 0.1642, 0.327, 0.0008], ["Ga", 0.335, 0.6645, 0.0012], ["Ga", 0.3358, 0.1665, 0.0007], ["Ga", 0.4995, 0.4983, 0.0016], ["Ga", 0.6657, 0.832, 0.0028], ["Ga", 0.497, 0.9959, 0.0008], ["Ga", 0.6687, 0.3317, 0.9971], ["Ga", 0.8321, 0.6645, 0.0015], ["Ga", 0.8281, 0.1605, 0.9999], ["N", 0.1661, 0.6645, 0.0138], ["N", 0.3328, 0.9988, 0.0142], ["N", 0.1671, 0.1625, 0.0138], ["N", 0.3309, 0.494, 0.0143], ["N", 0.4989, 0.8316, 0.015], ["N", 0.5043, 0.3328, 0.0133], ["N", 0.6655, 0.6647, 0.0148], ["N", 0.835, 0.9982, 0.0141], ["N", 0.6643, 0.1649, 0.0131], ["N", 0.8331, 0.4973, 0.0132], ["N", 0.0005, 0.8309, 0.014], ["N", 0.9964, 0.3282, 0.0134], ["Ga", 0.1663, 0.6663, 0.0557], ["Ga", 0.3333, 0.9999, 0.0559], ["Ga", 0.1667, 0.166, 0.0557], ["Ga", 0.333, 0.4991, 0.056], ["Ga", 0.4996, 0.8333, 0.0563], ["Ga", 0.5013, 0.3332, 0.0554], ["Ga", 0.6666, 0.6663, 0.0564], ["Ga", 0.8343, 0.0004, 0.0559], ["Ga", 0.6665, 0.167, 0.0553], ["Ga", 0.8331, 0.499, 0.0553], ["Ga", 0.0003, 0.8335, 0.0558], ["Ga", 0.9995, 0.3327, 0.0555], ["N", 0.0, 0.5, 0.0694], ["N", 0.1667, 0.8333, 0.0694], ["N", 0.0, 0.0, 0.0694], ["N", 0.1667, 0.3333, 0.0694], ["N", 0.3333, 0.6667, 0.0694], ["N", 0.3333, 0.1667, 0.0694], ["N", 0.5, 0.5, 0.0694], ["N", 0.6667, 0.8333, 0.0694], ["N", 0.5, 0.0, 0.0694], ["N", 0.6667, 0.3333, 0.0694], ["N", 0.8333, 0.6667, 0.0694], ["N", 0.8333, 0.1667, 0.0694], ["Ga", 0.0, 0.5, 0.1114], ["Ga", 0.1667, 0.8333, 0.1114], ["Ga", 0.0, 0.0, 0.1114], ["Ga", 0.1667, 0.3333, 0.1114], ["Ga", 0.3333, 0.6667, 0.1114], ["Ga", 0.3333, 0.1667, 0.1114], ["Ga", 0.5, 0.5, 0.1114], ["Ga", 0.6667, 0.8333, 0.1114], ["Ga", 0.5, 0.0, 0.1114], ["Ga", 0.6667, 0.3333, 0.1114], ["Ga", 0.8333, 0.6667, 0.1114], ["Ga", 0.8333, 0.1667, 0.1114], ["N", 0.1667, 0.6667, 0.1252], ["N", 0.3333, 1.0, 0.1252], ["N", 0.1667, 0.1667, 0.1252], ["N", 0.3333, 0.5, 0.1252], ["N", 0.5, 0.8333, 0.1252], ["N", 0.5, 0.3333, 0.1252], ["N", 0.6667, 0.6667, 0.1252], ["N", 0.8333, 1.0, 0.1252], ["N", 0.6667, 0.1667, 0.1252], ["N", 0.8333, 0.5, 0.1252], ["N", 0.0, 0.8333, 0.1252], ["N", 1.0, 0.3333, 0.1252], ["Ga", 0.1667, 0.6667, 0.1672], ["Ga", 0.3333, 1.0, 0.1672], ["Ga", 0.1667, 0.1667, 0.1672], ["Ga", 0.3333, 0.5, 0.1672], ["Ga", 0.5, 0.8333, 0.1672], ["Ga", 0.5, 0.3333, 0.1672], ["Ga", 0.6667, 0.6667, 0.1672], ["Ga", 0.8333, 1.0, 0.1672], ["Ga", 0.6667, 0.1667, 0.1672], ["Ga", 0.8333, 0.5, 0.1672], ["Ga", 0.0, 0.8333, 0.1672], ["Ga", 1.0, 0.3333, 0.1672], ["N", 0.0, 0.5, 0.1809], ["N", 0.1667, 0.8333, 0.1809], ["N", 0.0, 0.0, 0.1809], ["N", 0.1667, 0.3333, 0.1809], ["N", 0.3333, 0.6667, 0.1809], ["N", 0.3333, 0.1667, 0.1809], ["N", 0.5, 0.5, 0.1809], ["N", 0.6667, 0.8333, 0.1809], ["N", 0.5, 0.0, 0.1809], ["N", 0.6667, 0.3333, 0.1809], ["N", 0.8333, 0.6667, 0.1809], ["N", 0.8333, 0.1667, 0.1809], ["Ga", 0.0, 0.5, 0.2229], ["Ga", 0.1667, 0.8333, 0.2229], ["Ga", 0.0, 0.0, 0.2229], ["Ga", 0.1667, 0.3333, 0.2229], ["Ga", 0.3333, 0.6667, 0.2229], ["Ga", 0.3333, 0.1667, 0.2229], ["Ga", 0.5, 0.5, 0.2229], ["Ga", 0.6667, 0.8333, 0.2229], ["Ga", 0.5, 0.0, 0.2229], ["Ga", 0.6667, 0.3333, 0.2229], ["Ga", 0.8333, 0.6667, 0.2229], ["Ga", 0.8333, 0.1667, 0.2229], ["N", 0.1667, 0.6667, 0.2366], ["N", 0.3333, 1.0, 0.2366], ["N", 0.1667, 0.1667, 0.2366], ["N", 0.3333, 0.5, 0.2366], ["N", 0.5, 0.8333, 0.2366], ["N", 0.5, 0.3333, 0.2366], ["N", 0.6667, 0.6667, 0.2366], ["N", 0.8333, 1.0, 0.2366], ["N", 0.6667, 0.1667, 0.2366], ["N", 0.8333, 0.5, 0.2366], ["N", 0.0, 0.8333, 0.2366], ["N", 1.0, 0.3333, 0.2366], ["H", 0.3333, 1.0, 0.2585], ["H", 0.1667, 0.1667, 0.2585], ["H", 0.3333, 0.5, 0.2585], ["H", 0.5, 0.8333, 0.2585], ["H", 0.6667, 0.6667, 0.2585], ["H", 0.6667, 0.1667, 0.2585], ["H", 0.8333, 0.5, 0.2585], ["H", 0.0, 0.8333, 0.2585], ["H", 1.0, 0.3333, 0.2585], ["O", 0.3493, 0.0284, 0.8554], ["O", 0.8091, 0.1315, 0.9599], ["O", 0.9966, 0.5732, 0.6967], ["O", 0.0047, 0.529, 0.6416], ["Zr", 0.1451, 0.032, 0.7933], ["O", 0.2252, 0.6267, 0.9049], ["Zr", 0.2184, 0.3448, 0.7514], ["Zr", 0.0228, 0.9709, 0.7267], ["O", 0.0254, 0.3019, 0.7474], ["O", 0.1624, 0.9073, 0.9083], ["O", 0.8068, 0.0423, 0.8546], ["O", 0.6246, 0.7948, 0.6381], ["O", 0.1795, 0.1476, 0.756], ["O", 0.7449, 0.1627, 0.7501], ["Zr", 0.7863, 0.7975, 0.6652], ["O", 0.2815, 0.7966, 0.6801], ["Zr", 0.9894, 0.1978, 0.6685], ["Zr", 0.3391, 0.9265, 0.7131], ["O", 0.6327, 0.5381, 0.74], ["O", 0.349, 0.1754, 0.9076], ["O", 0.9394, 0.9921, 0.6444], ["O", 0.8058, 0.1483, 0.6948], ["O", 0.8164, 0.6793, 0.7947], ["Zr", 0.8241, 0.9001, 0.8816], ["Zr", 0.4041, 0.3504, 0.9302], ["O", 0.9839, 0.8883, 0.8606], ["O", 0.5627, 0.435, 0.8079], ["Zr", 0.8422, 0.3866, 0.9288], ["Tm", 0.6078, 0.6097, 0.7803], ["Zr", 0.0626, 0.6888, 0.7702], ["O", 0.8993, 0.3129, 0.8032], ["O", 0.8288, 0.6806, 0.962], ["O", 0.8202, 0.1789, 0.6415], ["Zr", 0.9009, 0.1491, 0.7792], ["O", 0.9998, 0.9994, 0.9598], ["O", 0.9156, 0.5748, 0.9135], ["Zr", 0.3093, 0.8484, 0.8333], ["O", 0.2273, 0.157, 0.8308], ["O", 0.9001, 0.8271, 0.6995], ["Tm", 0.8237, 0.525, 0.6684], ["Zr", 0.6052, 0.5121, 0.8643], ["O", 0.2899, 0.42, 0.9129], ["O", 0.1734, 0.3517, 0.7931], ["O", 0.867, 0.0065, 0.7433], ["O", 0.4291, 0.4912, 0.8539], ["O", 0.3971, 0.3642, 0.7138], ["O", 0.4939, 0.9461, 0.7465], ["O", 0.5101, 0.9264, 0.8529], ["Tm", 0.6339, 0.8754, 0.8271], ["O", 0.6944, 0.3385, 0.9575], ["O", 0.3324, 0.6482, 0.9627], ["O", 0.5026, 0.0248, 0.9086], ["O", 0.988, 0.5848, 0.8115], ["Zr", 0.4348, 0.2427, 0.8227], ["O", 0.0063, 0.4912, 0.9598], ["Tm", 0.9083, 0.3706, 0.7228], ["O", 0.6119, 0.2903, 0.7644], ["Zr", 0.1527, 0.577, 0.6736], ["Zr", 0.6586, 0.1634, 0.6684], ["O", 0.8518, 0.793, 0.914], ["O", 0.0854, 0.1399, 0.6978], ["O", 0.7605, 0.2626, 0.8874], ["Zr", 0.6192, 0.9513, 0.9338], ["O", 0.46, 0.1537, 0.7043], ["O", 0.0674, 0.3834, 0.6911], ["O", 0.7974, 0.0467, 0.9105], ["Zr", 0.5597, 0.1229, 0.8684], ["O", 0.3816, 0.5425, 0.7517], ["O", 0.1398, 0.3113, 0.6411], ["O", 0.3125, 0.663, 0.6387], ["O", 0.681, 0.3321, 0.6429], ["O", 0.3549, 0.1767, 0.9608], ["O", 0.5398, 0.9761, 0.6936], ["O", 0.0801, 0.3712, 0.8549], ["O", 0.5872, 0.7718, 0.7438], ["O", 0.6054, 0.1956, 0.8213], ["O", 0.0304, 0.1148, 0.8947], ["O", 0.657, 0.5857, 0.6817], ["O", 0.7242, 0.3476, 0.6991], ["Zr", 0.4003, 0.7375, 0.7664], ["O", 0.5846, 0.5024, 0.9089], ["Zr", 0.0974, 0.4645, 0.8134], ["O", 0.6999, 0.0231, 0.7946], ["O", 0.1991, 0.6115, 0.7825], ["Zr", 0.665, 0.6779, 0.9376], ["Tm", 0.1836, 0.0628, 0.8743], ["O", 0.9916, 0.328, 0.9167], ["Zr", 0.6831, 0.9784, 0.726], ["O", 0.6513, 0.8254, 0.9628], ["Tm", 0.7742, 0.4261, 0.7999], ["Zr", 0.5734, 0.3418, 0.7261], ["Zr", 0.5285, 0.6074, 0.712], ["Zr", 0.4754, 0.805, 0.6653], ["O", 0.373, 0.6228, 0.6909], ["O", 0.9059, 0.5102, 0.7572], ["O", 0.6451, 0.82, 0.6917], ["O", 0.787, 0.5331, 0.8463], ["Zr", 0.9194, 0.2215, 0.877], ["O", 0.1307, 0.8492, 0.8148], ["O", 0.6117, 0.7888, 0.9086], ["O", 0.7138, 0.7417, 0.8516], ["O", 0.1724, 0.8484, 0.9607], ["O", 0.5108, 0.5048, 0.9615], ["O", 0.5243, 0.9988, 0.6407], ["Zr", 0.0003, 0.7593, 0.9323], ["Tm", 0.2924, 0.1805, 0.6851], ["Zr", 0.5671, 0.0946, 0.7803], ["O", 0.507, 0.7081, 0.7996], ["O", 0.2407, 0.6472, 0.8408], ["Zr", 0.9833, 0.1441, 0.9384], ["O", 0.9681, 0.0342, 0.8001], ["O", 0.5302, 0.2976, 0.8632], ["Zr", 0.3371, 0.0146, 0.9348], ["O", 0.2354, 0.7684, 0.7424], ["O", 0.1487, 0.309, 0.9607], ["O", 0.8446, 0.6861, 0.639], ["O", 0.3687, 0.103, 0.7899], ["O", 0.0557, 0.8697, 0.7611], ["Tm", 0.2784, 0.5287, 0.8728], ["O", 0.1955, 0.9805, 0.7068], ["Zr", 0.9147, 0.7219, 0.8314], ["O", 0.3329, 0.1653, 0.6431], ["O", 0.417, 0.8879, 0.7981], ["O", 0.4815, 0.9808, 0.9611], ["Zr", 0.1884, 0.5113, 0.9378]]}, "structure_after_r2scan": {"lattice_angstrom": [[9.567, 5.524, 0.0], [-9.567, 5.524, 0.0], [0.0, 0.0, 46.613]], "sites_fractional": [["Ga", 0.9991, 0.5019, 0.6031], ["Ga", 0.1662, 0.8354, 0.5954], ["Ga", 0.9931, 0.0043, 0.6054], ["Ga", 0.1625, 0.3312, 0.6027], ["Ga", 0.3315, 0.6687, 0.6005], ["Ga", 0.3289, 0.1672, 0.6042], ["Ga", 0.4998, 0.5014, 0.5953], ["Ga", 0.6618, 0.8345, 0.6002], ["Ga", 0.5025, 0.0023, 0.6026], ["Ga", 0.6675, 0.334, 0.6041], ["Ga", 0.8351, 0.6686, 0.6003], ["Ga", 0.8298, 0.1703, 0.6028], ["N", 0.1637, 0.6674, 0.587], ["N", 0.335, 0.0026, 0.5887], ["N", 0.1619, 0.1642, 0.5889], ["N", 0.331, 0.4993, 0.5881], ["N", 0.4964, 0.8348, 0.5869], ["N", 0.4999, 0.3334, 0.5889], ["N", 0.6673, 0.6681, 0.5869], ["N", 0.8294, 0.0024, 0.5883], ["N", 0.6645, 0.1697, 0.5879], ["N", 0.8321, 0.5003, 0.5883], ["N", 0.0007, 0.8408, 0.5884], ["N", 0.9986, 0.3364, 0.5883], ["Ga", 0.1656, 0.6651, 0.5454], ["Ga", 0.3357, 0.0021, 0.5462], ["Ga", 0.1654, 0.1657, 0.5473], ["Ga", 0.3311, 0.4991, 0.5457], ["Ga", 0.4998, 0.8343, 0.5459], ["Ga", 0.5006, 0.3315, 0.5464], ["Ga", 0.6678, 0.668, 0.5451], ["Ga", 0.8337, 0.0015, 0.5468], ["Ga", 0.6671, 0.1672, 0.5467], ["Ga", 0.8331, 0.4989, 0.5467], ["Ga", 0.9992, 0.8356, 0.5459], ["Ga", 0.9993, 0.3334, 0.5468], ["N", 0.0, 0.5, 0.5325], ["N", 0.1667, 0.8333, 0.5325], ["N", 0.0, 0.0, 0.5325], ["N", 0.1667, 0.3333, 0.5325], ["N", 0.3333, 0.6667, 0.5325], ["N", 0.3333, 0.1667, 0.5325], ["N", 0.5, 0.5, 0.5325], ["N", 0.6667, 0.8333, 0.5325], ["N", 0.5, 0.0, 0.5325], ["N", 0.6667, 0.3333, 0.5325], ["N", 0.8333, 0.6667, 0.5325], ["N", 0.8333, 0.1667, 0.5325], ["Ga", 0.0, 0.5, 0.4905], ["Ga", 0.1667, 0.8333, 0.4905], ["Ga", 0.0, 0.0, 0.4905], ["Ga", 0.1667, 0.3333, 0.4905], ["Ga", 0.3333, 0.6667, 0.4905], ["Ga", 0.3333, 0.1667, 0.4905], ["Ga", 0.5, 0.5, 0.4905], ["Ga", 0.6667, 0.8333, 0.4905], ["Ga", 0.5, 0.0, 0.4905], ["Ga", 0.6667, 0.3333, 0.4905], ["Ga", 0.8333, 0.6667, 0.4905], ["Ga", 0.8333, 0.1667, 0.4905], ["N", 0.1667, 0.6667, 0.4768], ["N", 0.3333, 1.0, 0.4768], ["N", 0.1667, 0.1667, 0.4768], ["N", 0.3333, 0.5, 0.4768], ["N", 0.5, 0.8333, 0.4768], ["N", 0.5, 0.3333, 0.4768], ["N", 0.6667, 0.6667, 0.4768], ["N", 0.8333, 1.0, 0.4768], ["N", 0.6667, 0.1667, 0.4768], ["N", 0.8333, 0.5, 0.4768], ["N", 0.0, 0.8333, 0.4768], ["N", 1.0, 0.3333, 0.4768], ["Ga", 0.1667, 0.6667, 0.4348], ["Ga", 0.3333, 1.0, 0.4348], ["Ga", 0.1667, 0.1667, 0.4348], ["Ga", 0.3333, 0.5, 0.4348], ["Ga", 0.5, 0.8333, 0.4348], ["Ga", 0.5, 0.3333, 0.4348], ["Ga", 0.6667, 0.6667, 0.4348], ["Ga", 0.8333, 1.0, 0.4348], ["Ga", 0.6667, 0.1667, 0.4348], ["Ga", 0.8333, 0.5, 0.4348], ["Ga", 0.0, 0.8333, 0.4348], ["Ga", 1.0, 0.3333, 0.4348], ["N", 0.0, 0.5, 0.421], ["N", 0.1667, 0.8333, 0.421], ["N", 0.0, 0.0, 0.421], ["N", 0.1667, 0.3333, 0.421], ["N", 0.3333, 0.6667, 0.421], ["N", 0.3333, 0.1667, 0.421], ["N", 0.5, 0.5, 0.421], ["N", 0.6667, 0.8333, 0.421], ["N", 0.5, 0.0, 0.421], ["N", 0.6667, 0.3333, 0.421], ["N", 0.8333, 0.6667, 0.421], ["N", 0.8333, 0.1667, 0.421], ["Ga", 0.0, 0.5, 0.3791], ["Ga", 0.1667, 0.8333, 0.3791], ["Ga", 0.0, 0.0, 0.3791], ["Ga", 0.1667, 0.3333, 0.3791], ["Ga", 0.3333, 0.6667, 0.3791], ["Ga", 0.3333, 0.1667, 0.3791], ["Ga", 0.5, 0.5, 0.3791], ["Ga", 0.6667, 0.8333, 0.3791], ["Ga", 0.5, 0.0, 0.3791], ["Ga", 0.6667, 0.3333, 0.3791], ["Ga", 0.8333, 0.6667, 0.3791], ["Ga", 0.8333, 0.1667, 0.3791], ["N", 0.1667, 0.6667, 0.3653], ["N", 0.3333, 1.0, 0.3653], ["N", 0.1667, 0.1667, 0.3653], ["N", 0.3333, 0.5, 0.3653], ["N", 0.5, 0.8333, 0.3653], ["N", 0.5, 0.3333, 0.3653], ["N", 0.6667, 0.6667, 0.3653], ["N", 0.8333, 1.0, 0.3653], ["N", 0.6667, 0.1667, 0.3653], ["N", 0.8333, 0.5, 0.3653], ["N", 0.0, 0.8333, 0.3653], ["N", 1.0, 0.3333, 0.3653], ["H", 0.3333, 1.0, 0.3434], ["H", 0.1667, 0.1667, 0.3434], ["H", 0.3333, 0.5, 0.3434], ["H", 0.5, 0.8333, 0.3434], ["H", 0.6667, 0.6667, 0.3434], ["H", 0.6667, 0.1667, 0.3434], ["H", 0.8333, 0.5, 0.3434], ["H", 0.0, 0.8333, 0.3434], ["H", 1.0, 0.3333, 0.3434], ["Ga", 0.002, 0.4988, 0.9999], ["Ga", 0.1703, 0.8336, 0.0005], ["Ga", 0.0026, 0.9972, 0.9998], ["Ga", 0.1664, 0.3285, 0.0011], ["Ga", 0.337, 0.6657, 0.0016], ["Ga", 0.338, 0.168, 0.0005], ["Ga", 0.5022, 0.5, 0.0012], ["Ga", 0.668, 0.8333, 0.0025], ["Ga", 0.4994, 0.9966, 0.0006], ["Ga", 0.6708, 0.3331, 0.9969], ["Ga", 0.8354, 0.6664, 0.0011], ["Ga", 0.8304, 0.1619, 0.9996], ["N", 0.1679, 0.6658, 0.0139], ["N", 0.3353, 0.0003, 0.0141], ["N", 0.1695, 0.1638, 0.014], ["N", 0.3337, 0.4952, 0.0145], ["N", 0.5015, 0.8329, 0.0151], ["N", 0.5065, 0.3343, 0.0133], ["N", 0.6686, 0.6664, 0.0146], ["N", 0.8369, 0.9997, 0.0142], ["N", 0.6666, 0.1661, 0.013], ["N", 0.835, 0.4985, 0.0131], ["N", 0.0029, 0.8325, 0.0141], ["N", 0.9982, 0.3297, 0.0135], ["Ga", 0.1664, 0.6665, 0.0556], ["Ga", 0.3336, 0.0001, 0.0557], ["Ga", 0.1671, 0.1661, 0.0557], ["Ga", 0.3333, 0.4991, 0.056], ["Ga", 0.5, 0.8336, 0.0563], ["Ga", 0.5016, 0.3334, 0.0552], ["Ga", 0.667, 0.6665, 0.0561], ["Ga", 0.8344, 0.0006, 0.0557], ["Ga", 0.6668, 0.1672, 0.055], ["Ga", 0.8331, 0.4991, 0.0551], ["Ga", 0.0005, 0.8336, 0.0557], ["Ga", 0.9994, 0.3328, 0.0554], ["N", 0.0, 0.5, 0.0694], ["N", 0.1667, 0.8333, 0.0694], ["N", 0.0, 0.0, 0.0694], ["N", 0.1667, 0.3333, 0.0694], ["N", 0.3333, 0.6667, 0.0694], ["N", 0.3333, 0.1667, 0.0694], ["N", 0.5, 0.5, 0.0694], ["N", 0.6667, 0.8333, 0.0694], ["N", 0.5, 0.0, 0.0694], ["N", 0.6667, 0.3333, 0.0694], ["N", 0.8333, 0.6667, 0.0694], ["N", 0.8333, 0.1667, 0.0694], ["Ga", 0.0, 0.5, 0.1114], ["Ga", 0.1667, 0.8333, 0.1114], ["Ga", 0.0, 0.0, 0.1114], ["Ga", 0.1667, 0.3333, 0.1114], ["Ga", 0.3333, 0.6667, 0.1114], ["Ga", 0.3333, 0.1667, 0.1114], ["Ga", 0.5, 0.5, 0.1114], ["Ga", 0.6667, 0.8333, 0.1114], ["Ga", 0.5, 0.0, 0.1114], ["Ga", 0.6667, 0.3333, 0.1114], ["Ga", 0.8333, 0.6667, 0.1114], ["Ga", 0.8333, 0.1667, 0.1114], ["N", 0.1667, 0.6667, 0.1252], ["N", 0.3333, 1.0, 0.1252], ["N", 0.1667, 0.1667, 0.1252], ["N", 0.3333, 0.5, 0.1252], ["N", 0.5, 0.8333, 0.1252], ["N", 0.5, 0.3333, 0.1252], ["N", 0.6667, 0.6667, 0.1252], ["N", 0.8333, 1.0, 0.1252], ["N", 0.6667, 0.1667, 0.1252], ["N", 0.8333, 0.5, 0.1252], ["N", 0.0, 0.8333, 0.1252], ["N", 1.0, 0.3333, 0.1252], ["Ga", 0.1667, 0.6667, 0.1672], ["Ga", 0.3333, 1.0, 0.1672], ["Ga", 0.1667, 0.1667, 0.1672], ["Ga", 0.3333, 0.5, 0.1672], ["Ga", 0.5, 0.8333, 0.1672], ["Ga", 0.5, 0.3333, 0.1672], ["Ga", 0.6667, 0.6667, 0.1672], ["Ga", 0.8333, 1.0, 0.1672], ["Ga", 0.6667, 0.1667, 0.1672], ["Ga", 0.8333, 0.5, 0.1672], ["Ga", 0.0, 0.8333, 0.1672], ["Ga", 1.0, 0.3333, 0.1672], ["N", 0.0, 0.5, 0.1809], ["N", 0.1667, 0.8333, 0.1809], ["N", 0.0, 0.0, 0.1809], ["N", 0.1667, 0.3333, 0.1809], ["N", 0.3333, 0.6667, 0.1809], ["N", 0.3333, 0.1667, 0.1809], ["N", 0.5, 0.5, 0.1809], ["N", 0.6667, 0.8333, 0.1809], ["N", 0.5, 0.0, 0.1809], ["N", 0.6667, 0.3333, 0.1809], ["N", 0.8333, 0.6667, 0.1809], ["N", 0.8333, 0.1667, 0.1809], ["Ga", 0.0, 0.5, 0.2229], ["Ga", 0.1667, 0.8333, 0.2229], ["Ga", 0.0, 0.0, 0.2229], ["Ga", 0.1667, 0.3333, 0.2229], ["Ga", 0.3333, 0.6667, 0.2229], ["Ga", 0.3333, 0.1667, 0.2229], ["Ga", 0.5, 0.5, 0.2229], ["Ga", 0.6667, 0.8333, 0.2229], ["Ga", 0.5, 0.0, 0.2229], ["Ga", 0.6667, 0.3333, 0.2229], ["Ga", 0.8333, 0.6667, 0.2229], ["Ga", 0.8333, 0.1667, 0.2229], ["N", 0.1667, 0.6667, 0.2366], ["N", 0.3333, 1.0, 0.2366], ["N", 0.1667, 0.1667, 0.2366], ["N", 0.3333, 0.5, 0.2366], ["N", 0.5, 0.8333, 0.2366], ["N", 0.5, 0.3333, 0.2366], ["N", 0.6667, 0.6667, 0.2366], ["N", 0.8333, 1.0, 0.2366], ["N", 0.6667, 0.1667, 0.2366], ["N", 0.8333, 0.5, 0.2366], ["N", 0.0, 0.8333, 0.2366], ["N", 1.0, 0.3333, 0.2366], ["H", 0.3333, 1.0, 0.2585], ["H", 0.1667, 0.1667, 0.2585], ["H", 0.3333, 0.5, 0.2585], ["H", 0.5, 0.8333, 0.2585], ["H", 0.6667, 0.6667, 0.2585], ["H", 0.6667, 0.1667, 0.2585], ["H", 0.8333, 0.5, 0.2585], ["H", 0.0, 0.8333, 0.2585], ["H", 1.0, 0.3333, 0.2585], ["O", 0.3608, 0.0357, 0.8551], ["O", 0.8152, 0.1348, 0.9596], ["O", 0.0089, 0.5804, 0.6966], ["O", 0.0103, 0.534, 0.6415], ["Zr", 0.1596, 0.0382, 0.7928], ["O", 0.2319, 0.6316, 0.9064], ["Zr", 0.2323, 0.3507, 0.7505], ["Zr", 0.0349, 0.9753, 0.7261], ["O", 0.0397, 0.3059, 0.7457], ["O", 0.1734, 0.9123, 0.9084], ["O", 0.8232, 0.0483, 0.8545], ["O", 0.6304, 0.7967, 0.6382], ["O", 0.1941, 0.1547, 0.7557], ["O", 0.7629, 0.1722, 0.7506], ["Zr", 0.7959, 0.8043, 0.6652], ["O", 0.2925, 0.7995, 0.6815], ["Zr", 0.9948, 0.2038, 0.6688], ["Zr", 0.3527, 0.9327, 0.7137], ["O", 0.6455, 0.5434, 0.7395], ["O", 0.3641, 0.1799, 0.9075], ["O", 0.9455, 0.9968, 0.644], ["O", 0.8133, 0.1557, 0.6952], ["O", 0.8322, 0.6837, 0.7946], ["Zr", 0.8403, 0.9063, 0.8814], ["Zr", 0.4168, 0.3549, 0.93], ["O", 0.0001, 0.8933, 0.8609], ["O", 0.5749, 0.4405, 0.808], ["Zr", 0.8473, 0.3871, 0.9288], ["Tm", 0.6227, 0.6159, 0.7803], ["Zr", 0.0794, 0.6989, 0.7714], ["O", 0.9126, 0.3202, 0.8034], ["O", 0.8386, 0.6832, 0.9617], ["O", 0.825, 0.1834, 0.6419], ["Zr", 0.9232, 0.1614, 0.7795], ["O", 0.0051, 0.004, 0.9602], ["O", 0.9197, 0.5739, 0.9131], ["Zr", 0.3242, 0.8573, 0.833], ["O", 0.2421, 0.1639, 0.8303], ["O", 0.916, 0.831, 0.6984], ["Tm", 0.8342, 0.5324, 0.6689], ["Zr", 0.6173, 0.5199, 0.8639], ["O", 0.2997, 0.424, 0.9138], ["O", 0.1711, 0.3492, 0.7922], ["O", 0.8819, 0.0129, 0.743], ["O", 0.4432, 0.5043, 0.8542], ["O", 0.4061, 0.3683, 0.7145], ["O", 0.5096, 0.9562, 0.7471], ["O", 0.5236, 0.9372, 0.8536], ["Tm", 0.6469, 0.8853, 0.8274], ["O", 0.6986, 0.3407, 0.9574], ["O", 0.3378, 0.6491, 0.9633], ["O", 0.5138, 0.0306, 0.9089], ["O", 0.0026, 0.5907, 0.8127], ["Zr", 0.4484, 0.2467, 0.8224], ["O", 0.0111, 0.4947, 0.9599], ["Tm", 0.9206, 0.3788, 0.7235], ["O", 0.6246, 0.2959, 0.7638], ["Zr", 0.1617, 0.5817, 0.6733], ["Zr", 0.6599, 0.1689, 0.6701], ["O", 0.8632, 0.7979, 0.9141], ["O", 0.0942, 0.1434, 0.6968], ["O", 0.7708, 0.2654, 0.8876], ["Zr", 0.6295, 0.9559, 0.9334], ["O", 0.4807, 0.1647, 0.7002], ["O", 0.0758, 0.3889, 0.6908], ["O", 0.8096, 0.0501, 0.9103], ["Zr", 0.5701, 0.1305, 0.8691], ["O", 0.3954, 0.5486, 0.7526], ["O", 0.1453, 0.3196, 0.6411], ["O", 0.3198, 0.671, 0.6388], ["O", 0.6851, 0.3365, 0.6434], ["O", 0.3613, 0.1794, 0.9609], ["O", 0.5504, 0.9784, 0.6943], ["O", 0.0941, 0.3803, 0.8554], ["O", 0.5999, 0.7781, 0.7439], ["O", 0.6207, 0.204, 0.8215], ["O", 0.0436, 0.1221, 0.8947], ["O", 0.666, 0.5916, 0.6817], ["O", 0.7379, 0.3578, 0.6997], ["Zr", 0.4157, 0.7453, 0.7672], ["O", 0.596, 0.5078, 0.9087], ["Zr", 0.1101, 0.4718, 0.8141], ["O", 0.7205, 0.0325, 0.7946], ["O", 0.2163, 0.6219, 0.7838], ["Zr", 0.6754, 0.6825, 0.9373], ["Tm", 0.1973, 0.0705, 0.8742], ["O", 0.9998, 0.3316, 0.9169], ["Zr", 0.6984, 0.9864, 0.7268], ["O", 0.6601, 0.8289, 0.9627], ["Tm", 0.7887, 0.4333, 0.8004], ["Zr", 0.5843, 0.3481, 0.726], ["Zr", 0.5407, 0.6147, 0.7122], ["Zr", 0.4853, 0.8095, 0.6658], ["O", 0.3845, 0.6253, 0.6905], ["O", 0.9243, 0.5191, 0.7582], ["O", 0.6576, 0.8265, 0.6919], ["O", 0.7987, 0.5393, 0.846], ["Zr", 0.9323, 0.2277, 0.8769], ["O", 0.1441, 0.8534, 0.8135], ["O", 0.6214, 0.7929, 0.9087], ["O", 0.7288, 0.7497, 0.8516], ["O", 0.1783, 0.8507, 0.9608], ["O", 0.5205, 0.5085, 0.9615], ["O", 0.5286, 0.0028, 0.6414], ["Zr", 0.0102, 0.7599, 0.9316], ["Tm", 0.3036, 0.1884, 0.6843], ["Zr", 0.5865, 0.1032, 0.7807], ["O", 0.5246, 0.7155, 0.7998], ["O", 0.2566, 0.6582, 0.8418], ["Zr", 0.9917, 0.1479, 0.9382], ["O", 0.9827, 0.0386, 0.7998], ["O", 0.5404, 0.3053, 0.8632], ["Zr", 0.3466, 0.0177, 0.9348], ["O", 0.2516, 0.777, 0.7433], ["O", 0.1515, 0.3117, 0.9614], ["O", 0.8495, 0.6901, 0.6387], ["O", 0.3831, 0.1064, 0.7899], ["O", 0.07, 0.8771, 0.7603], ["Tm", 0.2914, 0.5391, 0.8739], ["O", 0.2146, 0.9934, 0.7075], ["Zr", 0.9288, 0.728, 0.8315], ["O", 0.3325, 0.1664, 0.6419], ["O", 0.4406, 0.8969, 0.799], ["O", 0.488, 0.981, 0.9612], ["Zr", 0.194, 0.5125, 0.9386]]}, "definitions": "The barrier for holes is the channel's valence edge less the insulator's, and that for electrons is the insulator's conduction edge less the channel's. By our own rule, the glass's valence edge passes over one filled level for every 20 anions, which in oxides usually puts it 0.2 to 0.7 eV under the highest, and with nitrogen can put it further. Its conduction edge passes over up to as many empty levels that are spread over fewer than ten atoms.", "run_times": ["r²SCAN and HSE06 on the channel's crystal in our DFT code (4 atoms): 11 s on 16 vCPUs (Intel Xeon).", "melt, quench and vibrations of the glass with PET-MAD, 6 runs (87 atoms): 1,314 to 1,833 s each on 4 vCPUs (AMD EPYC).", "r²SCAN relaxation of the glass in our DFT code, 6 runs (87 atoms): 133 to 498 s each on 16 vCPUs (AMD EPYC, Intel Xeon).", "levels of the glass in our DFT code, once with HSE06 and twice with dielectric-dependent PBE0, 6 runs (87 atoms): 138 to 390 s each on 16 vCPUs (AMD EPYC, Intel Xeon).", "melt and quench of the insulator on the channel with PET-MAD, 10 runs (293 atoms): 1,322 to 3,260 s each on 16 vCPUs (AMD EPYC).", "r²SCAN relaxation of the stack in our DFT code, 10 runs (383 atoms): 284 to 742 s each on 16 vCPUs (AMD EPYC, Intel Xeon)."]}